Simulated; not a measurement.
{"formula": "CsBeUS4", "space_group": "P2_1/m", "property": "relaxed structure and formation energy", "method": {"name": "r²SCAN+rVV10", "program": "dft", "known_error": "On compounds of Pa to Cm in our tests, with or without rVV10, it missed over 50 measured formation enthalpies by 0.07 to 0.08 eV per atom and 147 volumes by 2.2% on average. Its competing phases and elements may have used any of our builds. Put on one zero, their energies agreed within 0.13 meV per atom in nine of ten, but about one magnetic run in fifty ended in another state."}, "notes": ["A learned potential took the relaxation's first steps, and DFT finished it. No distortion of lower symmetry was looked for, except any that an order of spins or orbitals brings, so the crystal may be unstable against one.", "The values with spin–orbit coupling rest on a further run, with no atom moved and the spins started along c. All the others leave it out. With Pa to Cm we haven't tested the coupling's effect on the formation energy against measurement, and it can differ much between functionals and between programs.", "The hull is built from a list of measured and predicted phases of these elements, in the same method. Most of those were relaxed by a learned potential and then loosely by DFT, which in a few left the potential's cell as it was.", "In our tests the cohesive energies of Th to Cm missed by up to 1 eV per atom.", "A label such as S1 counts that element's sites, in the structure's order.", "The formation energy is relative to bcc Cs, hcp Be, α-U and orthorhombic S₈.", "Our list of phases has no other structure of this formula, so none was compared.", "A partly filled 5f shell has several states in r²SCAN, and a calculation can end in one that is up to 0.1 eV per atom above the lowest, with another gap and another ranking of the magnetic orders.", "The moments on uranium are the spins alone, without the orbital moment, which opposes the spin and is usually as large or larger. The real moments on uranium, and their order, may be quite different, or they may vanish.", "Uranium has no stable isotope, so this crystal is radioactive.", "Its gap is called direct or indirect in the zone of the magnetic cell, which is twice as large as the crystal's primitive cell and folds its bands. r²SCAN puts the filled 5f levels of uranium too high and the empty ones too low, so the real gap may be much wider than r²SCAN's.", "Its two gaps alone don't show whether spin–orbit coupling has inverted the bands.", "r²SCAN+rVV10 can choose the wrong magnetic order, or give one to a crystal that really has none."], "values": {"formation_energy_eV_per_atom": -1.471, "energy_above_hull_meV_per_atom": 45, "cohesive_energy_eV_per_atom": 4.75, "band_gap_eV": 0.24, "gap_is_direct": true, "least_direct_gap_eV": 0.24, "density_g_per_cm3": 4.98, "volume_Å3_per_atom": 24.19, "magnetic_order": "antiferromagnetic", "kind_of_order_is_decided_in_this_method": true, "net_moment_μB_per_formula_unit": 0.0, "formation_energy_with_spin_orbit_eV_per_atom": -1.485, "band_gap_with_spin_orbit_eV": 0.25, "dimensions_of_bonding": 3, "is_polar": false, "nearest_neighbours_Å": {"Be–S": 2.08, "U–S": 2.57, "Cs–S": 3.37}, "neighbours": {"Cs": "9 S at 3.37 to 3.88 Å and 1 Be at 3.80 Å [2 more S at 4.51 Å]", "Be": "4 S (1 at 2.08, 1 at 2.09 and 2 at 2.10 Å) [BeS₄ tetrahedron, angles 101 to 114°]", "U": "8 S (6 at 2.57 to 2.75 and 2 at 3.38 Å) and 2 Be at 3.12 and 3.24 Å [1 more S at 3.89 Å]", "S1": "1 Be at 2.09 Å, 3 U (1 at 2.58 and 2 at 3.38 Å) and 1 Cs at 3.37 Å", "S2": "1 Be at 2.08 Å, 1 U at 2.57 Å and 4 Cs (2 at 3.45, 1 at 3.62 and 1 at 3.88 Å)", "S3": "1 Be at 2.10 Å, 2 U at 2.71 and 2.75 Å and 2 Cs at 3.57 and 3.71 Å"}, "lowest_mixture_of_other_formulas": [{"formula": "Cs4U3S10", "space_group": "I4/mmm", "share_of_atoms": 0.486, "formation_energy_eV_per_atom": -1.594, "structure_is_from": "Alexandria"}, {"formula": "BeS", "space_group": "F-43m", "share_of_atoms": 0.286, "formation_energy_eV_per_atom": -1.237, "structure_is_from": "the Materials Project"}, {"formula": "CsU2S5", "space_group": "Immm", "share_of_atoms": 0.229, "formation_energy_eV_per_atom": -1.702, "structure_is_from": "Alexandria"}], "energy_above_that_mixture_meV_per_atom": 45}, "structure": {"cell": {"a": 6.091, "b": 6.349, "c": 9.208, "beta": 107.97}, "sites": [["Cs", "2e", 0.2022, 0.25, 0.4477], ["Be", "2e", 0.1302, 0.25, 0.8431], ["U", "2e", 0.6896, 0.25, 0.9484], ["S", "2e", 0.1329, 0.25, 0.0703], ["S", "2e", 0.7926, 0.25, 0.698], ["S", "4f", 0.3294, 0.5041, 0.8096]], "relaxed_in": "r²SCAN+rVV10", "before_relaxation": {"source": "a calculated one from the Alexandria database", "space_group": "P2_1/m", "cell": {"a": 6.12, "b": 6.453, "c": 9.39, "beta": 108}, "sites": [["Cs", "2e", 0.2056, 0.25, 0.4459], ["Be", "2e", 0.1291, 0.25, 0.8496], ["U", "2e", 0.6855, 0.25, 0.9504], ["S", "2e", 0.1279, 0.25, 0.0709], ["S", "2e", 0.7942, 0.25, 0.7047], ["S", "4f", 0.329, 0.5019, 0.8153]]}}, "notes_on_the_results": {"notes": ["Through its 4 S, Be shares edges with 4 U. Through its 8 S, U shares edges with 4 Be and 4 U, and corners with 2 U. That count leaves out Cs."]}, "run_times": {"relaxation_and_ground_state": ["The learned potential PET-OMat, first guess at the structure, which DFT may not use (14 atoms): 8 s on 4 vCPUs (AMD EPYC).", "r²SCAN+rVV10 single point, 4 runs (14 atoms): from 19 s (36 k-points, spin-polarised, light settings) to 46 s (30 k-points, spin-polarised) on 4 vCPUs (Intel Xeon), summing to 2.0 min.", "r²SCAN+rVV10 single point, 15 runs (spin-polarised): from 8 s (14 atoms, 40 k-points, light settings) to 61 s (28 atoms, 60 k-points) on 16 vCPUs (Intel Xeon), summing to 5.4 min.", "r²SCAN+rVV10 relaxation (14 atoms, 60 k-points, spin-polarised, 8 steps): 5.1 min on 16 vCPUs (Intel Xeon).", "r²SCAN+rVV10 single point with band energies, 3 runs (28 atoms, spin-polarised): from 76 s (24 k-points, bands at 11 k-points) to 2.2 min (60 k-points, bands at 131 k-points) on 16 vCPUs (Intel Xeon), summing to 5.0 min.", "r²SCAN+rVV10+SOC single point with band energies, 2 runs (28 atoms, 24 k-points): 2.3 min (with a search for the band edges over many further k-points) and 3.0 min (bands at 11 k-points) on 16 vCPUs (Intel Xeon).", "Together these used 5.7 vCPU-hours."]}}